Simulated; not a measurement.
{"what": "Modifying a surface, as before an etch: added HF, on bare GaAs(110)", "coverage": "3 HF molecules in the cell, which is 2.2 per nm², or 1/2 for each (1×1) cell of the unreconstructed face", "series": "The coverage changes, through 1, 3, 6, 9 and 12 in the cell.", "method": "Plane-wave PAW DFT in our DFT code, with a smooth cutoff centred on 570 eV, a Γ-centred 3×3 mesh, a dipole correction, and Gaussian smearing of 0.02 eV, extrapolated to zero. Slabs and gases were relaxed in r²SCAN+rVV10. RPBE, rev-vdW-DF2 and HSE06 are single points on the r²SCAN+rVV10 structures and lattice, and of those only rev-vdW-DF2 has dispersion. The cell keeps the untreated lattice, so a modified layer can be strained. Energies have no zero-point, thermal or spin–orbit terms, and none is a barrier. Each slab's energy had a search for lower electronic states, spin-polarised ones included (a lighter one in HSE06). Each gas is the lowest of a few shapes, in each functional's own lowest spin, which needn't be the measured ground state.", "starting_surface": "Ga₃₀As₃₀, over 135.3 Å². The slab was cut from the bulk crystal, with 5 atomic layers and a bare, relaxed back. The lowest 2 are held.", "search": "Basin hopping with short anneals, on the learned potentials PET-MAD-XS and PET-MAD-S (1.6), which have no spin, tried 7,083 structures, with the added atoms on the surface, in its bonds and beneath it. The lowest structures on like materials and with other added elements were also tried here, first on a learned potential. The surface's own atoms could move, but none was added or lost. A structure didn't count if a molecule had come off (but for a hydride that hydrogen bonds hold), if two like added atoms had bonded, if one lay among the held atoms, or if it stood over 6 Å above the starting top. DFT calculated 16 of them and relaxed 11, with PET-MAD-S choosing the optimiser's steps. The lowest in this cell needn't be the real surface's form, nor one that it can reach.", "known_errors": "This kind's check against measurements passed for structures, and missed for energies and levels. In r²SCAN+rVV10, 25 bond lengths of adatoms on metals, Si and Ge were off by a mean 1.3% (0.03 Å), and the commonest site was right in all 30 layers, though for I on Ni(100) the lowest structure was a rebuilt one, and not the measured overlayer. It overbound H, O, Cl and I on metals by a mean 12% of the bond to the free atom (0.41 eV in 14 cases, against a mark of 8%), and by 28% in the four with a halogen. On those 14, rev-vdW-DF2 erred by 12% and RPBE by 5%. They take the lowest calculated coverage, which can be below the measured one. In r²SCAN+rVV10, eight changes of a work function, ionisation energy or electron affinity were off by a mean 38% (0.51 eV, against a mark of 25%), and 11 of 12 measured signs were right. The largest error was 87% (2.6 eV), for O on diamond, where the search found a rebuilt layer that the real surface needn't have. No binding energy was checked on a semiconductor. Against nine measured enthalpies of reactions among main-group gases, the bare electronic energies were off by a mean 2% (0.16 eV) in r²SCAN+rVV10, 8% in RPBE, 5% in rev-vdW-DF2 and 2% in HSE06. Against four of tungsten's fluorides, which also lack spin–orbit coupling, r²SCAN+rVV10 overbound by a mean 7% (0.9 eV). Removal energies haven't been checked against measurements, and aren't etch rates. They can jump by several eV between coverages, with how well the hole heals. Of about 1,600 whose remaining atoms another calculation also reached, a fifth were over 10% lower with the rest in its lowest known form. RPBE's removal energies can be far below the others'. In one test each on Si, TiN and HfO₂, relaxing the slabs in RPBE at its own volume raised them by 1, 5 and 19% (up to 0.65 eV), which closed under a fifth of that difference. A second search, twice as hard and from another seed, ended over 0.05 eV a cell above or below the first in 3 of 78 plain overlayers, and in 33 of 76 rebuilt layers. Those 33 differed by a median 3% of the mean reaction energy (0.04 eV), and four by over 10%. On the same structures and one k-point, VASP differed from our DFT code by a mean 0.7% in both 173 reaction energies (0.01 eV) and 100 removal energies (0.03 eV).", "lowest_structure_in_r²SCAN+rVV10": "The added atoms lie on the surface, and break none of its back bonds. Still whole: 0 of the 3 HF.", "reaction_energies_eV (negative is downhill)": [{"reaction": "HF(g) → HF(surface, split or whole)", "mean_from_the_starting_surface": {"r²SCAN+rVV10": -1.06, "RPBE": -0.57, "rev-vdW-DF2": -0.83, "HSE06": -0.8}, "methods_on_its_sign": "they agree", "mean_from_1_to_3_in_the_cell": {"r²SCAN+rVV10": -1.1, "RPBE": -0.61, "rev-vdW-DF2": -0.87, "HSE06": -0.85}}], "taking_off_an_atom": {"about": "The energy to take one atom of the surface into the gas, alone or with ligands from within 5 Å. PET-MAD-S ranked up to 12 unlike atoms that have enough within that reach, mostly with only their own and the nearest others, and DFT relaxed what the easiest of those left behind. That had no further search, so each value is an upper bound on its reaction's energy in this cell. A lone atom was taken from a modified site. Bonds and moves are net changes, since a like atom can drop into the hole. Only these products were tried.", "from_this_surface": [{"leaves_as": "GaF(g)", "its_unpaired_electrons_in_r²SCAN+rVV10": 0, "energy_eV": {"r²SCAN+rVV10": 2.85, "RPBE": 1.56, "rev-vdW-DF2": 2.02, "HSE06": 2.46}, "methods_on_the_sign": "they agree", "bonds_cut": {"As–Ga": 3}, "net_bonds_gained_by_the_rest": {"As–As": 1}, "its_ligands": "It had 1 of its 1 ligand already.", "atoms_tried": 11, "largest_move_of_the_rest_Å": 1.32}, {"leaves_as": "GaF₃(g)", "its_unpaired_electrons_in_r²SCAN+rVV10": 0, "energy_eV": {"r²SCAN+rVV10": 3.41, "RPBE": 2.2, "rev-vdW-DF2": 2.85, "HSE06": 2.91}, "methods_on_the_sign": "they agree", "bonds_cut": {"As–Ga": 3, "Ga–F": 2}, "its_ligands": "It had 1 of its 3 ligands, and took 2 from other atoms.", "atoms_tried": 1, "largest_move_of_the_rest_Å": 0.84}, {"leaves_as": "AsF₃(g)", "its_unpaired_electrons_in_r²SCAN+rVV10": 0, "energy_eV": {"r²SCAN+rVV10": 5.04, "RPBE": 3.34, "rev-vdW-DF2": 3.97, "HSE06": 4.47}, "methods_on_the_sign": "they agree", "bonds_cut": {"As–Ga": 3, "As–H": 1, "Ga–F": 3}, "net_bonds_gained_by_the_rest": {"Ga–Ga": 1, "Ga–H": 1}, "its_ligands": "It had none of its 3 ligands, and took 3 from other atoms.", "atoms_tried": 2, "largest_move_of_the_rest_Å": 2.64, "with_the_rest_in_its_lowest_known_form": {"about": "Another calculation reached a lower structure of the remaining atoms, by taking AsH₃ off the surface with added H (6 in the cell). Getting there from this one may take several hops, which weren't calculated.", "energy_eV": {"r²SCAN+rVV10": 4.34, "RPBE": 2.77, "rev-vdW-DF2": 3.39, "HSE06": 3.84}}}], "from_the_starting_surface": [{"leaves_as": "Ga(g)", "its_unpaired_electrons_in_r²SCAN+rVV10": 1, "energy_eV": {"r²SCAN+rVV10": 5.01, "RPBE": 3.89, "rev-vdW-DF2": 4.36, "HSE06": 4.7}, "methods_on_the_sign": "they agree", "bonds_cut": {"As–Ga": 3}, "net_bonds_gained_by_the_rest": {"As–As": 1}, "atoms_tried": 2, "largest_move_of_the_rest_Å": 1.27}]}, "the_modified_layer": {"about": "All in r²SCAN+rVV10, as means over each group. For the surface's own atoms, two numbers are the values before and after the modification. Bonds are judged by distance. A back bond joins two of the starting surface's atoms, other than H and terminal groups, and counts as broken once it's 25% longer or another atom has gone into it. ICOHP (more negative for a stronger covalent bond, and not a bond energy) and the bond order ICOBI come from our DFT code's own, still provisional projection, and compare only between bonds of the same elements. Bader's charges are left out where their basins are in doubt. Löwdin's depend on the projection, and show only trends.", "added_atoms": [{"atoms": "3 F, bonded to 1 Ga", "height_over_those_Å": 1.34, "Bader_charge_e": -0.75, "Löwdin_charge_e": -0.52, "F–Ga": {"length_Å": 1.777, "ICOHP_eV": -6.48, "ICOBI": 0.64}}, {"atoms": "3 H, bonded to 1 As", "height_over_those_Å": 1.17, "Bader_charge_e": -0.16, "Löwdin_charge_e": 0.08, "H–As": {"length_Å": 1.506, "ICOHP_eV": -6.12, "ICOBI": 0.94}}], "lowest_and_highest_added_atom_over_the_starting_top_Å": [0.83, 1.17], "mean_distance_to_the_nearest_like_added_atom_Å": {"H": 4.54, "F": 4.54}, "the_surface's_atoms": [{"atoms": "3 As, bonded to 1 H of the added atoms", "rise_Å": -0.32, "Bader_charge_e": [-0.63, -0.31], "change_of_Löwdin_charge_e": 0.18, "back_bonds_an_atom": {"before": 3.0, "kept": 3.0}, "kept_back_bonds": {"to": "Ga", "length_Å": [2.435, 2.461], "ICOHP_eV": [-5.25, -4.92], "ICOBI": [0.933, 0.793]}}, {"atoms": "3 Ga, bonded to 1 F of the added atoms", "rise_Å": 0.42, "Bader_charge_e": [0.68, 1.15], "change_of_Löwdin_charge_e": 0.28, "back_bonds_an_atom": {"before": 3.0, "kept": 3.0}, "kept_back_bonds": {"to": "As", "length_Å": [2.416, 2.456], "ICOHP_eV": [-5.45, -4.93], "ICOBI": [0.938, 0.778]}}], "broken_back_bonds_in_the_cell": 0}, "levels_eV": {"about": "The edges are the highest filled and lowest empty levels on the mesh, from the vacuum over the top face. The whole slab's are often states of its untreated back, so the upper half's take only levels with a third or more of their weight above about the starting slab's middle, and can jump by 1 eV or more as a level crosses that share. They are a thin slab's, which may be surface states, and aren't the bulk's ionisation energy or electron affinity.", "edges": {"r²SCAN+rVV10": {"before": {"whole_slab": [-5.17, -4.08], "upper_half": [-5.17, -4.08]}, "after": {"whole_slab": [-5.76, -4.53], "upper_half": [-5.76, -4.35]}}, "HSE06": {"before": {"whole_slab": [-5.33, -3.91], "upper_half": [-5.33, -3.91]}, "after": {"whole_slab": [-5.96, -4.38], "upper_half": [-5.96, -4.14]}}}, "rise_of_the_vacuum_level_over_the_held_atoms'_potential": {"r²SCAN+rVV10": 0.57, "RPBE": 0.6, "rev-vdW-DF2": 0.6, "HSE06": 0.61}}, "other_structures": {"others_that_r²SCAN+rVV10_relaxed_to_within_0.01_to_0.2_eV_a_cell": 3, "some_with_other_sites_or_bonds (which needn't be the next lowest)": [{"r²SCAN+rVV10_energy_above_this_one_eV_a_cell": 0.32, "added_atoms": "3 H bonded to 1 As; 2 F bonded to 1 Ga; 1 F bonded to 2 Ga, with at least one of those over 0.6 Å above it. Broken bonds of the surface's own: 1."}]}, "structure": {"about": "Relaxed in r²SCAN+rVV10, in Cartesian Å, and without its 36 deepest atoms.", "cell": [[11.98, 0.0, 0.0], [0.0, 11.295, 0.0], [0.0, 0.0, 28.0]], "added": ["F 7.98 10.19 11.63", "F 0.02 10.17 11.54", "F 7.92 4.46 11.49", "H 9.93 2.27 11.35", "H 5.92 2.26 11.30", "H 10.12 7.96 11.29"], "others": ["As 1.98 1.62 10.53", "As 5.97 7.27 10.53", "As 2.04 7.28 10.50", "Ga 8.03 11.24 10.21", "Ga 0.15 0.05 10.21", "Ga 7.78 5.70 10.21", "As 10.02 1.34 10.16", "As 9.95 6.98 10.15", "As 6.00 1.34 10.12", "Ga 3.81 0.31 9.83", "Ga 4.02 6.06 9.82", "Ga 0.16 5.99 9.81", "Ga 6.02 8.38 8.34", "Ga 2.01 2.73 8.32", "Ga 1.96 8.43 8.29", "As 3.98 4.21 8.25", "As 0.01 9.90 8.23", "As 0.02 4.19 8.23", "As 3.99 9.82 8.23", "Ga 9.94 2.84 8.23", "As 7.99 4.28 8.22", "As 7.97 9.86 8.22", "Ga 9.99 8.49 8.20", "Ga 6.02 2.87 8.17"]}, "beyond_DFT": {"method": "The RPA is exact exchange and the random-phase approximation's correlation on PBEsol's orbitals, in our DFT code, as single points without spin on the r²SCAN+rVV10 structures, and rSE adds renormalised single excitations. The slabs have one shifted k-point, or 2×2 where that needed a large correction, and 10 Å or more of vacuum, and the response a cutoff of 200 eV, with our DFT code's own corrections for the mesh and that cutoff. A 2×2 mesh moved three such energies by at most 2%, and six with large corrections by 1 to 22% (about 0.02 eV at most). 400 eV moved three on Si(100) by about 1%. These values haven't been checked against measurements.", "k_mesh": "1×1", "reaction": "HF(g) → HF(surface, split or whole)", "mean_from_the_starting_surface_eV": {"RPA": -0.84, "RPA+rSE": -1.15}}, "run_times": ["r²SCAN+rVV10 relaxation of the starting surface in our DFT code, with other functionals' single points (60 atoms): 781 s on 16 vCPUs (AMD EPYC).", "r²SCAN+rVV10 relaxations of a gas in our DFT code, with other functionals' single points, 5 runs (1 to 4 atoms): 88 to 1,851 s each on 8 vCPUs (AMD EPYC, Intel Xeon).", "relaxations with the treatment undone, on the learned potential PET-MAD-S (1.6): 48 s on 16 vCPUs (Intel Xeon).", "r²SCAN+rVV10 relaxations of the surfaces that products leave behind, in our DFT code, with other functionals' single points (59 atoms): 2,454 s on 16 vCPUs (AMD EPYC).", "HSE06 single points in our DFT code, from r²SCAN+rVV10's states (60 atoms): 89 s on one H200.", "basin hopping on the learned potentials PET-MAD-XS and PET-MAD-S (1.6), 2 runs (66 atoms): 724 to 884 s each on 16 vCPUs (AMD EPYC, Intel Xeon).", "r²SCAN+rVV10 relaxations of a coverage's candidates in our DFT code, with other functionals' single points (66 atoms): 6,913 s on 16 vCPUs (AMD EPYC 9755).", "relaxations with a learned potential, and not DFT, 2 runs (66 atoms): 1 s each on one shared H100.", "r²SCAN+rVV10 relaxations of the surfaces that products leave behind, in our DFT code, with other functionals' single points (62 atoms): 7,726 s on 32 vCPUs (Intel Xeon).", "HSE06 single points in our DFT code, from r²SCAN+rVV10's states (66 atoms): 161 s on one H100.", "a look for atoms to remove, on the learned potential PET-MAD-S (1.6): 31 s on 32 vCPUs (AMD EPYC 9755).", "the RPA on PBEsol's orbitals, in our DFT code, 2 runs (60 to 66 atoms): 53 to 54 s each on one H100.", "the RPA on PBEsol's orbitals, in our DFT code (2 atoms): 10 s on one H200."]}